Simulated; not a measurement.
{"formula": "Ag5IO6", "space_group": "R-3c", "property": "the gap and the moments in HISS, a hybrid with two range separations", "method": {"name": "a middle-range hybrid, starting from the crystal as relaxed in r²SCAN", "program": "dft", "run_in": "HISS", "in_general": "HISS has exact exchange only at middle range (Lucero et al., 2012). Spin–orbit coupling and zero-point motion are left out. Allowing for those, in our tests it usually beat HSE06 in main-group semiconductors above 1.5 eV (tetrahedral ones mostly within 0.3), copper and silver halides, and wide-gap ionic crystals, though there it stays too narrow. Narrower gaps were too wide, and transition-metal oxides' by up to 3 eV. The DFT code gives the levels and the moments, and our own scripts find the band edges among them.", "caveats": ["The authors of HISS fitted its three parameters partly to the band gaps of a small set of solids, and this crystal may have been among them."]}, "notes": ["The DFT code calculated the crystal as relaxed in r²SCAN, with no atom moved, in HISS, which has exact exchange only at middle range, on PBE: at most 36%, where two electrons are 0.8 Å apart, and none where they meet or are far apart."], "structure": {"cell": {"a": 5.9, "c": 32.557}, "sites": [["Ag", "12c", 0, 0, 0.1486], ["Ag", "18e", 0.2962, 0, 0.25], ["I", "6b", 0, 0, 0], ["O", "36f", 0.051, 0.2873, 0.4666]], "relaxed_in": "r²SCAN", "starting_structure": "a measured one from the Crystallography Open Database"}, "values": {"band_gap_by_HISS_in_eV": 1.83, "excess_of_the_least_direct_gap_over_the_band_gap_by_HISS_in_eV": 0.09}, "notes_on_the_results": {"notes": ["Band gap (HISS): 1.83 eV, indirect, from a point near k = (0.01, 0.33, 0.09) to Γ. The least direct gap is 1.93 eV, at Γ. r²SCAN's own gap is 0.31 eV, from the zone-boundary point k = (0, 0.5, 1) to Γ, and its least direct gap is 0.37 eV. Here k is in the reciprocal axes of the conventional cell."]}, "run_times": {"this_calculation": ["HISS single point with band energies (24 atoms, 49 k-points, bands at 4 k-points): 2.7 min on 16 vCPUs (AMD EPYC)."]}}